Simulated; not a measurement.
{"formula": "Bi2O2S", "space_group": "I4/mmm", "property": "dielectric response", "method": {"name": "r²SCAN perturbation theory, at 0 K", "program": "dft", "known_error": "In our tests of r²SCAN on salts of Pb or Bi, without spin–orbit coupling, no electronic permittivity under 10 was compared with a measurement."}, "notes": ["The indices and the reflectance, at normal incidence, hold well below the gap and above the vibrations, and the polarisability is by Clausius and Mossotti's relation. A single permittivity is a mean over directions, and the single index and the reflectance follow from the mean electronic permittivity. The principal indices are listed lowest first, and the birefringence is their spread.", "Tensors have x along a and y in the plane of a and b, and a Born tensor is that of the atom at its site's listed position, with a row for each direction of the field.", "The listed frequencies are harmonic, at Γ and transverse, with each degenerate set given once, and a negative one is imaginary. Stability away from Γ wasn't calculated.", "The remaining notes are on the crystal's structure and ground state.", "Without spin–orbit coupling, the gap in r²SCAN of a compound of Pb, Bi or Po can be far wider than the real one, as it is in PbTe and Bi₂Te₃.", "With spin–orbit coupling a gap in r²SCAN is usually too narrow, so it needn't be nearer the real one than the gap without."], "caution": "Some of these results are doubtful; see the notes after them.", "structure": {"cell": {"a": 3.839, "c": 12.029}, "sites": [["Bi", "4e", 0, 0, 0.356], ["O", "4d", 0, 0.5, 0.25], ["S", "2a", 0, 0, 0]], "relaxed_in": "r²SCAN", "starting_structure": "a calculated one from the Alexandria database"}, "values": {"static_permittivity": null, "electronic_permittivity": 9.75, "ionic_permittivity": null, "refractive_index": 3.12, "principal_refractive_indices": [2.914, 3.221, 3.221], "birefringence": 0.307, "reflectance_below_the_gap": 0.265, "electronic_polarisability_Å3_per_formula_unit": 15.8, "static_permittivity_tensor": null, "electronic_permittivity_tensor": [[10.4, 0, 0], [0, 10.4, 0], [0, 0, 8.49]], "born_charges_e": [{"site": "Bi", "mean": 5.67, "tensor": [[5.86, 0, 0], [0, 5.86, 0], [0, 0, 5.28]]}, {"site": "O", "mean": -3.73, "tensor": [[-3.75, 0, 0], [0, -3.75, 0], [0, 0, -3.71]]}, {"site": "S", "mean": -3.86, "tensor": [[-4.22, 0, 0], [0, -4.22, 0], [0, 0, -3.14]]}], "infrared_active_frequencies_cm-1": [-36, 49, 283, 420], "permittivity_that_each_adds": null, "other_optical_frequencies_cm-1": [63, 174, 374, 457], "highest_polar_longitudinal_frequency_cm-1": 532}, "ground_state": {"method": "r²SCAN", "program": "dft", "energy_above_hull_meV_per_atom": 0, "magnetic_order": "none"}, "notes_on_the_results": {"notes": ["The static permittivity is too unsure to count as a result. A vibration at Γ is imaginary, at 36i cm⁻¹, so in r²SCAN the crystal would distort, unless zero-point motion or heat holds it. The ions' response holds only at a minimum. Moving the atoms along the vibration at 36i cm⁻¹ would lower the space group to Imm2 or Fmm2, or further, depending on how its components are combined. From the electrons and the real vibrations alone, the static permittivity would be 18.4 in the plane of a and b and 264 along c, with a mean of 100.", "The lowest optical vibration's kinetic energy is 82% S and 11% Bi, and the highest one's 100% O.", "With so narrow a gap the electronic permittivity can be far off.", "The structure's symmetry forbids piezoelectricity."]}, "run_times": {"this_property": ["r²SCAN DFPT Γ-point phonons, permittivity and Born charges with their ground state (5 atoms, 147 k-points, 784-point k-mesh for the density and further k-points of its own for the field's response): 39 s on 4 vCPUs (AMD EPYC).", "r²SCAN DFPT Γ-point phonons with their ground state (5 atoms, 800 k-points): 16 s on 16 vCPUs (AMD EPYC).", "Together these used 6.9 vCPU-minutes."]}}